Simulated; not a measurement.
{"material": "amorphous Si₀.₉Sc₀.₁O₁.₉₅ on GaN", "family": "amorphous insulators on GaN and silicon carbide", "design": {"channel": "GaN", "host": "Si", "guest": "Sc", "share": 0.1, "nitrogen": 0}, "what": "one periodic stack of amorphous Si₀.₉Sc₀.₁O₁.₉₅ and GaN(0001), with two interfaces", "formula": "Ga120Sc4H18N120O89Si37", "method": "Quenched from the melt with the learned potential PET-MAD, and partly relaxed in r²SCAN with the channel's inner planes held. The barriers use this stack's line-up, HSE06 edges for the channel, and dielectric-dependent PBE0 edges for the vibrating glass. The channel is two mirrored halves, whose backs are capped with hydrogen and face each other across a gap.", "check_against_measurements": {"summary": "Barriers for holes were compared with 18 photoemission values from three groups, mostly of simple oxides on GaN. A change of insulator within one group's values was 0.63 eV off, against 1.03 eV for predicting no change, but among the metal oxides alone it was hardly better than predicting no change. Barriers for electrons failed the same check (1.6 eV off, no better than no change), and oxynitrides, the interface's own dipole and the other properties are unchecked.", "properties": {"barrier for holes": {"bar": "missed, with an error in a change of 0.63 eV, where 0.5 was allowed and predicting no change gives 1.03", "least_change_taken_as_resolved": "0.65 eV"}}, "failed": {"barrier for electrons": "an error in a change of 1.63 eV, against a bar of 0.50 and 1.60 for predicting no change"}}, "known_limit": "Against 12 measured cases on GaN and SiC, ten of this method's conduction edges were within about 0.8 eV, as often high as low. MgO's was about 3 eV too low, and that of an oxide of Al and Ti 1.5 eV too high. So a change in the barrier for electrons between insulators was no better than predicting none.", "caveats": ["By our own rule, a cell is partly crystallised if its cations' strongest Bragg peak is over half a perfect crystal's. Glassy ones have 0.15 to 0.4 of it, and some lie between.", "The hybrid's gaps of these glasses can miss those of real films by about 2 eV either way. Silica's is 9.9 eV against a measured 8.9 (Afanas'ev and Stesmans, 2000), and MgO's barriers on GaN are 2.3 eV for holes and 0.1 for electrons, against a measured 1.2 and 2.8 (Supardan and colleagues, 2019)."], "against_photoemission": "This very pair wasn't compared. In the check's SiO₂ on GaN, the barrier for holes is within 0.1 eV of the median of 2 series of measurements (whose values span 1.2 eV). This design may miss by another amount.", "quench_ps": 13.8, "partly_crystallised": false, "strongest_bragg_peak_of_the_cations": 0.25, "barriers_ev": {"electrons": 4.182, "holes": 1.787}, "r2scan_gap_at_one_k_point_ev": 1.298, "largest_force_left_ev_angstrom": 0.053, "structure_from_learned_potential": {"lattice_angstrom": [[9.567, 5.524, 0.0], [-9.567, 5.524, 0.0], [0.0, 0.0, 47.272]], "sites_fractional": [["Ga", 0.0036, 0.4988, 0.5963], ["Ga", 0.1702, 0.8321, 0.5866], ["Ga", 0.9992, 0.995, 0.5909], ["Ga", 0.1618, 0.3221, 0.5965], ["Ga", 0.3384, 0.6689, 0.5941], ["Ga", 0.3421, 0.1747, 0.5949], ["Ga", 0.5079, 0.5003, 0.5916], ["Ga", 0.6654, 0.8295, 0.5908], ["Ga", 0.5066, 0.9995, 0.5959], ["Ga", 0.6713, 0.3319, 0.5925], ["Ga", 0.8397, 0.6643, 0.5912], ["Ga", 0.8343, 0.1629, 0.5938], ["N", 0.1679, 0.6639, 0.5799], ["N", 0.3385, 0.0028, 0.582], ["N", 0.1696, 0.1622, 0.5804], ["N", 0.3329, 0.4947, 0.5828], ["N", 0.5001, 0.8346, 0.579], ["N", 0.5054, 0.3345, 0.5783], ["N", 0.6734, 0.6653, 0.5783], ["N", 0.8337, 0.996, 0.5788], ["N", 0.6696, 0.164, 0.5801], ["N", 0.84, 0.498, 0.5799], ["N", 0.0056, 0.8347, 0.5777], ["N", 0.0025, 0.3324, 0.5811], ["Ga", 0.1661, 0.6639, 0.5382], ["Ga", 0.3364, 0.0028, 0.5388], ["Ga", 0.1679, 0.167, 0.539], ["Ga", 0.3326, 0.4986, 0.5397], ["Ga", 0.4995, 0.8341, 0.5384], ["Ga", 0.501, 0.3336, 0.538], ["Ga", 0.6674, 0.6664, 0.5377], ["Ga", 0.833, 1.0, 0.538], ["Ga", 0.6672, 0.166, 0.539], ["Ga", 0.8345, 0.499, 0.5388], ["Ga", 0.9997, 0.8338, 0.5368], ["Ga", 0.0004, 0.3334, 0.5396], ["N", 0.0, 0.5, 0.5251], ["N", 0.1667, 0.8333, 0.5251], ["N", 0.0, 0.0, 0.5251], ["N", 0.1667, 0.3333, 0.5251], ["N", 0.3333, 0.6667, 0.5251], ["N", 0.3333, 0.1667, 0.5251], ["N", 0.5, 0.5, 0.5251], ["N", 0.6667, 0.8333, 0.5251], ["N", 0.5, 0.0, 0.5251], ["N", 0.6667, 0.3333, 0.5251], ["N", 0.8333, 0.6667, 0.5251], ["N", 0.8333, 0.1667, 0.5251], ["Ga", 0.0, 0.5, 0.4837], ["Ga", 0.1667, 0.8333, 0.4837], ["Ga", 0.0, 0.0, 0.4837], ["Ga", 0.1667, 0.3333, 0.4837], ["Ga", 0.3333, 0.6667, 0.4837], ["Ga", 0.3333, 0.1667, 0.4837], ["Ga", 0.5, 0.5, 0.4837], ["Ga", 0.6667, 0.8333, 0.4837], ["Ga", 0.5, 0.0, 0.4837], ["Ga", 0.6667, 0.3333, 0.4837], ["Ga", 0.8333, 0.6667, 0.4837], ["Ga", 0.8333, 0.1667, 0.4837], ["N", 0.1667, 0.6667, 0.4701], ["N", 0.3333, 1.0, 0.4701], ["N", 0.1667, 0.1667, 0.4701], ["N", 0.3333, 0.5, 0.4701], ["N", 0.5, 0.8333, 0.4701], ["N", 0.5, 0.3333, 0.4701], ["N", 0.6667, 0.6667, 0.4701], ["N", 0.8333, 1.0, 0.4701], ["N", 0.6667, 0.1667, 0.4701], ["N", 0.8333, 0.5, 0.4701], ["N", 0.0, 0.8333, 0.4701], ["N", 1.0, 0.3333, 0.4701], ["Ga", 0.1667, 0.6667, 0.4287], ["Ga", 0.3333, 1.0, 0.4287], ["Ga", 0.1667, 0.1667, 0.4287], ["Ga", 0.3333, 0.5, 0.4287], ["Ga", 0.5, 0.8333, 0.4287], ["Ga", 0.5, 0.3333, 0.4287], ["Ga", 0.6667, 0.6667, 0.4287], ["Ga", 0.8333, 1.0, 0.4287], ["Ga", 0.6667, 0.1667, 0.4287], ["Ga", 0.8333, 0.5, 0.4287], ["Ga", 0.0, 0.8333, 0.4287], ["Ga", 1.0, 0.3333, 0.4287], ["N", 0.0, 0.5, 0.4152], ["N", 0.1667, 0.8333, 0.4152], ["N", 0.0, 0.0, 0.4152], ["N", 0.1667, 0.3333, 0.4152], ["N", 0.3333, 0.6667, 0.4152], ["N", 0.3333, 0.1667, 0.4152], ["N", 0.5, 0.5, 0.4152], ["N", 0.6667, 0.8333, 0.4152], ["N", 0.5, 0.0, 0.4152], ["N", 0.6667, 0.3333, 0.4152], ["N", 0.8333, 0.6667, 0.4152], ["N", 0.8333, 0.1667, 0.4152], ["Ga", 0.0, 0.5, 0.3738], ["Ga", 0.1667, 0.8333, 0.3738], ["Ga", 0.0, 0.0, 0.3738], ["Ga", 0.1667, 0.3333, 0.3738], ["Ga", 0.3333, 0.6667, 0.3738], ["Ga", 0.3333, 0.1667, 0.3738], ["Ga", 0.5, 0.5, 0.3738], ["Ga", 0.6667, 0.8333, 0.3738], ["Ga", 0.5, 0.0, 0.3738], ["Ga", 0.6667, 0.3333, 0.3738], ["Ga", 0.8333, 0.6667, 0.3738], ["Ga", 0.8333, 0.1667, 0.3738], ["N", 0.1667, 0.6667, 0.3602], ["N", 0.3333, 1.0, 0.3602], ["N", 0.1667, 0.1667, 0.3602], ["N", 0.3333, 0.5, 0.3602], ["N", 0.5, 0.8333, 0.3602], ["N", 0.5, 0.3333, 0.3602], ["N", 0.6667, 0.6667, 0.3602], ["N", 0.8333, 1.0, 0.3602], ["N", 0.6667, 0.1667, 0.3602], ["N", 0.8333, 0.5, 0.3602], ["N", 0.0, 0.8333, 0.3602], ["N", 1.0, 0.3333, 0.3602], ["H", 0.3333, 1.0, 0.3387], ["H", 0.1667, 0.1667, 0.3387], ["H", 0.3333, 0.5, 0.3387], ["H", 0.5, 0.8333, 0.3387], ["H", 0.6667, 0.6667, 0.3387], ["H", 0.6667, 0.1667, 0.3387], ["H", 0.8333, 0.5, 0.3387], ["H", 0.0, 0.8333, 0.3387], ["H", 1.0, 0.3333, 0.3387], ["Ga", 0.9997, 0.4976, 0.0014], ["Ga", 0.1653, 0.828, 0.0053], ["Ga", 0.0041, 0.9998, 0.9979], ["Ga", 0.1736, 0.3299, 0.9997], ["Ga", 0.3359, 0.665, 0.0009], ["Ga", 0.3342, 0.1606, 0.002], ["Ga", 0.5014, 0.5006, 0.9972], ["Ga", 0.662, 0.8293, 0.9983], ["Ga", 0.4992, 0.9927, 0.0003], ["Ga", 0.6758, 0.3308, 0.9984], ["Ga", 0.8365, 0.6584, 0.9977], ["Ga", 0.8334, 0.1627, 0.0052], ["N", 0.1671, 0.662, 0.016], ["N", 0.3342, 0.9968, 0.0156], ["N", 0.1683, 0.1617, 0.0147], ["N", 0.336, 0.498, 0.0135], ["N", 0.5001, 0.8306, 0.0148], ["N", 0.5044, 0.3314, 0.0108], ["N", 0.6712, 0.6661, 0.0116], ["N", 0.8351, 0.9957, 0.0123], ["N", 0.6662, 0.1611, 0.0136], ["N", 0.8345, 0.496, 0.0151], ["N", 0.9966, 0.8308, 0.0127], ["N", 0.0031, 0.3288, 0.0127], ["Ga", 0.1672, 0.6656, 0.0561], ["Ga", 0.334, 0.0001, 0.0561], ["Ga", 0.1664, 0.1656, 0.0552], ["Ga", 0.3343, 0.5001, 0.0545], ["Ga", 0.5, 0.833, 0.0552], ["Ga", 0.5013, 0.3343, 0.0538], ["Ga", 0.6676, 0.6666, 0.0535], ["Ga", 0.8335, 0.9976, 0.0547], ["Ga", 0.6655, 0.1664, 0.0553], ["Ga", 0.8336, 0.5002, 0.0552], ["Ga", 0.9979, 0.8327, 0.0546], ["Ga", 0.0019, 0.3341, 0.0551], ["N", 0.0, 0.5, 0.0685], ["N", 0.1667, 0.8333, 0.0685], ["N", 0.0, 0.0, 0.0685], ["N", 0.1667, 0.3333, 0.0685], ["N", 0.3333, 0.6667, 0.0685], ["N", 0.3333, 0.1667, 0.0685], ["N", 0.5, 0.5, 0.0685], ["N", 0.6667, 0.8333, 0.0685], ["N", 0.5, 0.0, 0.0685], ["N", 0.6667, 0.3333, 0.0685], ["N", 0.8333, 0.6667, 0.0685], ["N", 0.8333, 0.1667, 0.0685], ["Ga", 0.0, 0.5, 0.1099], ["Ga", 0.1667, 0.8333, 0.1099], ["Ga", 0.0, 0.0, 0.1099], ["Ga", 0.1667, 0.3333, 0.1099], ["Ga", 0.3333, 0.6667, 0.1099], ["Ga", 0.3333, 0.1667, 0.1099], ["Ga", 0.5, 0.5, 0.1099], ["Ga", 0.6667, 0.8333, 0.1099], ["Ga", 0.5, 0.0, 0.1099], ["Ga", 0.6667, 0.3333, 0.1099], ["Ga", 0.8333, 0.6667, 0.1099], ["Ga", 0.8333, 0.1667, 0.1099], ["N", 0.1667, 0.6667, 0.1234], ["N", 0.3333, 1.0, 0.1234], ["N", 0.1667, 0.1667, 0.1234], ["N", 0.3333, 0.5, 0.1234], ["N", 0.5, 0.8333, 0.1234], ["N", 0.5, 0.3333, 0.1234], ["N", 0.6667, 0.6667, 0.1234], ["N", 0.8333, 1.0, 0.1234], ["N", 0.6667, 0.1667, 0.1234], ["N", 0.8333, 0.5, 0.1234], ["N", 0.0, 0.8333, 0.1234], ["N", 1.0, 0.3333, 0.1234], ["Ga", 0.1667, 0.6667, 0.1648], ["Ga", 0.3333, 1.0, 0.1648], ["Ga", 0.1667, 0.1667, 0.1648], ["Ga", 0.3333, 0.5, 0.1648], ["Ga", 0.5, 0.8333, 0.1648], ["Ga", 0.5, 0.3333, 0.1648], ["Ga", 0.6667, 0.6667, 0.1648], ["Ga", 0.8333, 1.0, 0.1648], ["Ga", 0.6667, 0.1667, 0.1648], ["Ga", 0.8333, 0.5, 0.1648], ["Ga", 0.0, 0.8333, 0.1648], ["Ga", 1.0, 0.3333, 0.1648], ["N", 0.0, 0.5, 0.1784], ["N", 0.1667, 0.8333, 0.1784], ["N", 0.0, 0.0, 0.1784], ["N", 0.1667, 0.3333, 0.1784], ["N", 0.3333, 0.6667, 0.1784], ["N", 0.3333, 0.1667, 0.1784], ["N", 0.5, 0.5, 0.1784], ["N", 0.6667, 0.8333, 0.1784], ["N", 0.5, 0.0, 0.1784], ["N", 0.6667, 0.3333, 0.1784], ["N", 0.8333, 0.6667, 0.1784], ["N", 0.8333, 0.1667, 0.1784], ["Ga", 0.0, 0.5, 0.2198], ["Ga", 0.1667, 0.8333, 0.2198], ["Ga", 0.0, 0.0, 0.2198], ["Ga", 0.1667, 0.3333, 0.2198], ["Ga", 0.3333, 0.6667, 0.2198], ["Ga", 0.3333, 0.1667, 0.2198], ["Ga", 0.5, 0.5, 0.2198], ["Ga", 0.6667, 0.8333, 0.2198], ["Ga", 0.5, 0.0, 0.2198], ["Ga", 0.6667, 0.3333, 0.2198], ["Ga", 0.8333, 0.6667, 0.2198], ["Ga", 0.8333, 0.1667, 0.2198], ["N", 0.1667, 0.6667, 0.2333], ["N", 0.3333, 1.0, 0.2333], ["N", 0.1667, 0.1667, 0.2333], ["N", 0.3333, 0.5, 0.2333], ["N", 0.5, 0.8333, 0.2333], ["N", 0.5, 0.3333, 0.2333], ["N", 0.6667, 0.6667, 0.2333], ["N", 0.8333, 1.0, 0.2333], ["N", 0.6667, 0.1667, 0.2333], ["N", 0.8333, 0.5, 0.2333], ["N", 0.0, 0.8333, 0.2333], ["N", 1.0, 0.3333, 0.2333], ["H", 0.3333, 1.0, 0.2549], ["H", 0.1667, 0.1667, 0.2549], ["H", 0.3333, 0.5, 0.2549], ["H", 0.5, 0.8333, 0.2549], ["H", 0.6667, 0.6667, 0.2549], ["H", 0.6667, 0.1667, 0.2549], ["H", 0.8333, 0.5, 0.2549], ["H", 0.0, 0.8333, 0.2549], ["H", 1.0, 0.3333, 0.2549], ["O", 0.1273, 0.7888, 0.8751], ["O", 0.534, 0.1293, 0.8472], ["O", 0.2959, 0.9262, 0.9191], ["Si", 0.7415, 0.3368, 0.7768], ["Si", 0.5981, 0.5702, 0.9319], ["Si", 0.6923, 0.2468, 0.8381], ["Si", 0.7378, 0.0097, 0.8389], ["O", 0.0444, 0.5249, 0.9639], ["O", 0.106, 0.1908, 0.8295], ["O", 0.5872, 0.4474, 0.7362], ["Si", 0.3075, 0.6186, 0.8512], ["Si", 0.2947, 0.1809, 0.8871], ["O", 0.8802, 0.1664, 0.7221], ["Sc", 0.9996, 0.03, 0.8069], ["O", 0.561, 0.5122, 0.6316], ["O", 0.2114, 0.5717, 0.6773], ["O", 0.2295, 0.9475, 0.8272], ["Si", 0.5268, 0.001, 0.6671], ["Si", 0.2375, 0.3316, 0.8403], ["O", 0.354, 0.396, 0.7156], ["O", 0.4321, 0.5469, 0.7601], ["O", 0.4608, 0.6372, 0.855], ["O", 0.1998, 0.4448, 0.8548], ["O", 0.654, 0.4617, 0.9289], ["O", 0.7827, 0.6455, 0.8177], ["Si", 0.2775, 0.2458, 0.7322], ["O", 0.8627, 0.6207, 0.9614], ["O", 0.9984, 0.5038, 0.8662], ["O", 0.5199, 0.5555, 0.9018], ["O", 0.6223, 0.6766, 0.7188], ["O", 0.9581, 0.9675, 0.6322], ["O", 0.3207, 0.6812, 0.9629], ["Si", 0.7831, 0.7505, 0.7316], ["O", 0.4448, 0.9823, 0.7329], ["Sc", 0.0844, 0.4602, 0.8951], ["Si", 0.9711, 0.1236, 0.6447], ["O", 0.4694, 0.0191, 0.9635], ["O", 0.8764, 0.4745, 0.9135], ["O", 0.7661, 0.716, 0.7654], ["O", 0.9563, 0.087, 0.6782], ["O", 0.5633, 0.4671, 0.792], ["O", 0.4272, 0.0552, 0.6829], ["Si", 0.8585, 0.4897, 0.879], ["Si", 0.801, 0.1143, 0.898], ["O", 0.1842, 0.8606, 0.7118], ["Si", 0.048, 0.5077, 0.6677], ["O", 0.2906, 0.1047, 0.9609], ["O", 0.1162, 0.1509, 0.723], ["O", 0.7224, 0.7365, 0.9332], ["Si", 0.5063, 0.0854, 0.8812], ["Si", 0.1761, 0.6673, 0.9531], ["Sc", 0.3953, 0.9072, 0.8262], ["O", 0.9525, 0.1073, 0.7709], ["O", 0.4493, 0.8376, 0.6771], ["O", 0.6154, 0.7763, 0.6269], ["O", 0.5468, 0.367, 0.6774], ["O", 0.797, 0.0198, 0.9248], ["O", 0.3263, 0.3028, 0.8641], ["O", 0.8615, 0.2959, 0.77], ["O", 0.4633, 0.6155, 0.6682], ["Si", 0.6, 0.6618, 0.6492], ["Si", 0.4061, 0.4264, 0.7835], ["O", 0.749, 0.3411, 0.9632], ["O", 0.1555, 0.6684, 0.9197], ["Si", 0.6803, 0.8594, 0.9316], ["O", 0.6028, 0.222, 0.7583], ["O", 0.7604, 0.3214, 0.712], ["O", 0.0304, 0.0326, 0.9594], ["Si", 0.253, 0.7966, 0.8944], ["O", 0.8399, 0.1263, 0.6313], ["Si", 0.8223, 0.7173, 0.8488], ["O", 0.9056, 0.7058, 0.6273], ["Si", 0.5384, 0.0484, 0.7614], ["Si", 0.177, 0.1615, 0.9484], ["Si", 0.3378, 0.9981, 0.7123], ["O", 0.3825, 0.2356, 0.6315], ["O", 0.5023, 0.5307, 0.9598], ["O", 0.189, 0.8227, 0.9655], ["O", 0.6859, 0.0973, 0.6807], ["O", 0.6279, 0.8671, 0.963], ["O", 0.8031, 0.0289, 0.8705], ["Si", 0.8429, 0.1474, 0.7599], ["Si", 0.0278, 0.7538, 0.6985], ["O", 0.3945, 0.9196, 0.8756], ["O", 0.8584, 0.9174, 0.7235], ["O", 0.2765, 0.6635, 0.8822], ["O", 0.7852, 0.1754, 0.8315], ["O", 0.3088, 0.2765, 0.7659], ["O", 0.7518, 0.7357, 0.6649], ["Si", 0.5332, 0.3491, 0.6443], ["O", 0.9405, 0.2637, 0.9004], ["O", 0.9732, 0.8586, 0.8424], ["O", 0.7318, 0.3547, 0.864], ["O", 0.6886, 0.3167, 0.8089], ["O", 0.3448, 0.1468, 0.7223], ["O", 0.2266, 0.2003, 0.9161], ["O", 0.7138, 0.7508, 0.8644], ["O", 0.1706, 0.0386, 0.8746], ["Si", 0.4988, 0.5247, 0.7309], ["O", 0.8012, 0.5019, 0.7722], ["O", 0.4363, 0.1743, 0.8937], ["O", 0.8976, 0.71, 0.7198], ["O", 0.522, 0.0166, 0.6339], ["O", 0.1151, 0.2498, 0.6331], ["O", 0.6781, 0.0323, 0.7593], ["O", 0.2874, 0.6978, 0.8257], ["Si", 0.3197, 0.9735, 0.951], ["O", 0.5744, 0.809, 0.9037], ["Si", 0.8151, 0.2347, 0.6957], ["Si", 0.3608, 0.6814, 0.6632], ["Si", 0.5668, 0.6907, 0.8813], ["O", 0.4467, 0.9845, 0.788], ["O", 0.9542, 0.3429, 0.6782], ["Si", 0.7948, 0.4764, 0.9428], ["Si", 0.9051, 0.8125, 0.6497], ["O", 0.661, 0.3388, 0.6306], ["O", 0.0251, 0.5074, 0.6343], ["O", 0.3271, 0.4165, 0.8123], ["O", 0.007, 0.6111, 0.685], ["O", 0.6498, 0.1167, 0.8968], ["O", 0.3274, 0.6969, 0.631], ["O", 0.5749, 0.9146, 0.8358], ["Sc", 0.5758, 0.3004, 0.7133], ["Si", 0.7262, 0.5829, 0.7868], ["O", 0.8159, 0.9571, 0.8179], ["Si", 0.1327, 0.9076, 0.8543], ["Si", 0.9579, 0.0728, 0.7121], ["O", 0.2093, 0.3053, 0.9632], ["O", 0.0208, 0.8539, 0.6739], ["O", 0.8387, 0.6198, 0.8718]]}, "structure_after_r2scan": {"lattice_angstrom": [[9.567, 5.524, 0.0], [-9.567, 5.524, 0.0], [0.0, 0.0, 47.272]], "sites_fractional": [["Ga", 0.0023, 0.5013, 0.5965], ["Ga", 0.1693, 0.8336, 0.5873], ["Ga", 0.9975, 0.997, 0.5913], ["Ga", 0.1603, 0.3239, 0.5966], ["Ga", 0.3368, 0.6711, 0.5941], ["Ga", 0.3405, 0.1767, 0.5949], ["Ga", 0.5063, 0.5026, 0.5917], ["Ga", 0.6642, 0.8317, 0.5908], ["Ga", 0.5043, 0.0014, 0.5962], ["Ga", 0.6693, 0.3343, 0.5932], ["Ga", 0.8376, 0.666, 0.5914], ["Ga", 0.8325, 0.1654, 0.5938], ["N", 0.1667, 0.6655, 0.5797], ["N", 0.3371, 0.0048, 0.5819], ["N", 0.1677, 0.1637, 0.5805], ["N", 0.3315, 0.4967, 0.5828], ["N", 0.499, 0.8371, 0.579], ["N", 0.5043, 0.337, 0.5783], ["N", 0.6717, 0.6672, 0.5783], ["N", 0.8327, 0.9984, 0.5788], ["N", 0.6677, 0.1665, 0.5804], ["N", 0.8384, 0.4999, 0.5801], ["N", 0.0044, 0.8366, 0.5781], ["N", 0.0014, 0.335, 0.5812], ["Ga", 0.1659, 0.6643, 0.5383], ["Ga", 0.3362, 0.0029, 0.539], ["Ga", 0.1675, 0.1671, 0.5391], ["Ga", 0.3322, 0.4988, 0.5398], ["Ga", 0.4994, 0.8345, 0.5385], ["Ga", 0.501, 0.3339, 0.5381], ["Ga", 0.6672, 0.6665, 0.5377], ["Ga", 0.8329, 0.0003, 0.5381], ["Ga", 0.6669, 0.1665, 0.5392], ["Ga", 0.8342, 0.4991, 0.539], ["Ga", 0.9997, 0.834, 0.5371], ["Ga", 0.0004, 0.3339, 0.5397], ["N", 0.0, 0.5, 0.5251], ["N", 0.1667, 0.8333, 0.5251], ["N", 0.0, 0.0, 0.5251], ["N", 0.1667, 0.3333, 0.5251], ["N", 0.3333, 0.6667, 0.5251], ["N", 0.3333, 0.1667, 0.5251], ["N", 0.5, 0.5, 0.5251], ["N", 0.6667, 0.8333, 0.5251], ["N", 0.5, 0.0, 0.5251], ["N", 0.6667, 0.3333, 0.5251], ["N", 0.8333, 0.6667, 0.5251], ["N", 0.8333, 0.1667, 0.5251], ["Ga", 0.0, 0.5, 0.4837], ["Ga", 0.1667, 0.8333, 0.4837], ["Ga", 0.0, 0.0, 0.4837], ["Ga", 0.1667, 0.3333, 0.4837], ["Ga", 0.3333, 0.6667, 0.4837], ["Ga", 0.3333, 0.1667, 0.4837], ["Ga", 0.5, 0.5, 0.4837], ["Ga", 0.6667, 0.8333, 0.4837], ["Ga", 0.5, 0.0, 0.4837], ["Ga", 0.6667, 0.3333, 0.4837], ["Ga", 0.8333, 0.6667, 0.4837], ["Ga", 0.8333, 0.1667, 0.4837], ["N", 0.1667, 0.6667, 0.4701], ["N", 0.3333, 1.0, 0.4701], ["N", 0.1667, 0.1667, 0.4701], ["N", 0.3333, 0.5, 0.4701], ["N", 0.5, 0.8333, 0.4701], ["N", 0.5, 0.3333, 0.4701], ["N", 0.6667, 0.6667, 0.4701], ["N", 0.8333, 1.0, 0.4701], ["N", 0.6667, 0.1667, 0.4701], ["N", 0.8333, 0.5, 0.4701], ["N", 0.0, 0.8333, 0.4701], ["N", 1.0, 0.3333, 0.4701], ["Ga", 0.1667, 0.6667, 0.4287], ["Ga", 0.3333, 1.0, 0.4287], ["Ga", 0.1667, 0.1667, 0.4287], ["Ga", 0.3333, 0.5, 0.4287], ["Ga", 0.5, 0.8333, 0.4287], ["Ga", 0.5, 0.3333, 0.4287], ["Ga", 0.6667, 0.6667, 0.4287], ["Ga", 0.8333, 1.0, 0.4287], ["Ga", 0.6667, 0.1667, 0.4287], ["Ga", 0.8333, 0.5, 0.4287], ["Ga", 0.0, 0.8333, 0.4287], ["Ga", 1.0, 0.3333, 0.4287], ["N", 0.0, 0.5, 0.4152], ["N", 0.1667, 0.8333, 0.4152], ["N", 0.0, 0.0, 0.4152], ["N", 0.1667, 0.3333, 0.4152], ["N", 0.3333, 0.6667, 0.4152], ["N", 0.3333, 0.1667, 0.4152], ["N", 0.5, 0.5, 0.4152], ["N", 0.6667, 0.8333, 0.4152], ["N", 0.5, 0.0, 0.4152], ["N", 0.6667, 0.3333, 0.4152], ["N", 0.8333, 0.6667, 0.4152], ["N", 0.8333, 0.1667, 0.4152], ["Ga", 0.0, 0.5, 0.3738], ["Ga", 0.1667, 0.8333, 0.3738], ["Ga", 0.0, 0.0, 0.3738], ["Ga", 0.1667, 0.3333, 0.3738], ["Ga", 0.3333, 0.6667, 0.3738], ["Ga", 0.3333, 0.1667, 0.3738], ["Ga", 0.5, 0.5, 0.3738], ["Ga", 0.6667, 0.8333, 0.3738], ["Ga", 0.5, 0.0, 0.3738], ["Ga", 0.6667, 0.3333, 0.3738], ["Ga", 0.8333, 0.6667, 0.3738], ["Ga", 0.8333, 0.1667, 0.3738], ["N", 0.1667, 0.6667, 0.3602], ["N", 0.3333, 1.0, 0.3602], ["N", 0.1667, 0.1667, 0.3602], ["N", 0.3333, 0.5, 0.3602], ["N", 0.5, 0.8333, 0.3602], ["N", 0.5, 0.3333, 0.3602], ["N", 0.6667, 0.6667, 0.3602], ["N", 0.8333, 1.0, 0.3602], ["N", 0.6667, 0.1667, 0.3602], ["N", 0.8333, 0.5, 0.3602], ["N", 0.0, 0.8333, 0.3602], ["N", 1.0, 0.3333, 0.3602], ["H", 0.3333, 1.0, 0.3387], ["H", 0.1667, 0.1667, 0.3387], ["H", 0.3333, 0.5, 0.3387], ["H", 0.5, 0.8333, 0.3387], ["H", 0.6667, 0.6667, 0.3387], ["H", 0.6667, 0.1667, 0.3387], ["H", 0.8333, 0.5, 0.3387], ["H", 0.0, 0.8333, 0.3387], ["H", 1.0, 0.3333, 0.3387], ["Ga", 0.9982, 0.499, 0.0015], ["Ga", 0.1642, 0.8297, 0.0056], ["Ga", 0.0016, 0.0005, 0.9983], ["Ga", 0.1716, 0.3311, 0.0002], ["Ga", 0.3329, 0.6658, 0.0002], ["Ga", 0.3319, 0.1624, 0.0019], ["Ga", 0.4991, 0.5033, 0.9973], ["Ga", 0.6592, 0.8306, 0.9982], ["Ga", 0.4974, 0.9937, 0.9993], ["Ga", 0.673, 0.3329, 0.998], ["Ga", 0.8334, 0.6597, 0.9981], ["Ga", 0.8316, 0.1631, 0.0045], ["N", 0.1656, 0.6634, 0.016], ["N", 0.3333, 0.9989, 0.0154], ["N", 0.1666, 0.1626, 0.0149], ["N", 0.3339, 0.4998, 0.0136], ["N", 0.4965, 0.8312, 0.0146], ["N", 0.5021, 0.3335, 0.0107], ["N", 0.669, 0.6681, 0.0119], ["N", 0.8328, 0.9964, 0.0125], ["N", 0.6644, 0.1626, 0.013], ["N", 0.8326, 0.4967, 0.015], ["N", 0.9952, 0.8317, 0.0129], ["N", 0.001, 0.3299, 0.0127], ["Ga", 0.1673, 0.6658, 0.0561], ["Ga", 0.3342, 0.0005, 0.0558], ["Ga", 0.1664, 0.1658, 0.0552], ["Ga", 0.3341, 0.5006, 0.0545], ["Ga", 0.4992, 0.833, 0.0549], ["Ga", 0.501, 0.3346, 0.0536], ["Ga", 0.6672, 0.667, 0.0535], ["Ga", 0.8331, 0.9978, 0.0546], ["Ga", 0.665, 0.1664, 0.0548], ["Ga", 0.8332, 0.5002, 0.0551], ["Ga", 0.9976, 0.8328, 0.0546], ["Ga", 0.0014, 0.334, 0.055], ["N", 0.0, 0.5, 0.0685], ["N", 0.1667, 0.8333, 0.0685], ["N", 0.0, 0.0, 0.0685], ["N", 0.1667, 0.3333, 0.0685], ["N", 0.3333, 0.6667, 0.0685], ["N", 0.3333, 0.1667, 0.0685], ["N", 0.5, 0.5, 0.0685], ["N", 0.6667, 0.8333, 0.0685], ["N", 0.5, 0.0, 0.0685], ["N", 0.6667, 0.3333, 0.0685], ["N", 0.8333, 0.6667, 0.0685], ["N", 0.8333, 0.1667, 0.0685], ["Ga", 0.0, 0.5, 0.1099], ["Ga", 0.1667, 0.8333, 0.1099], ["Ga", 0.0, 0.0, 0.1099], ["Ga", 0.1667, 0.3333, 0.1099], ["Ga", 0.3333, 0.6667, 0.1099], ["Ga", 0.3333, 0.1667, 0.1099], ["Ga", 0.5, 0.5, 0.1099], ["Ga", 0.6667, 0.8333, 0.1099], ["Ga", 0.5, 0.0, 0.1099], ["Ga", 0.6667, 0.3333, 0.1099], ["Ga", 0.8333, 0.6667, 0.1099], ["Ga", 0.8333, 0.1667, 0.1099], ["N", 0.1667, 0.6667, 0.1234], ["N", 0.3333, 1.0, 0.1234], ["N", 0.1667, 0.1667, 0.1234], ["N", 0.3333, 0.5, 0.1234], ["N", 0.5, 0.8333, 0.1234], ["N", 0.5, 0.3333, 0.1234], ["N", 0.6667, 0.6667, 0.1234], ["N", 0.8333, 1.0, 0.1234], ["N", 0.6667, 0.1667, 0.1234], ["N", 0.8333, 0.5, 0.1234], ["N", 0.0, 0.8333, 0.1234], ["N", 1.0, 0.3333, 0.1234], ["Ga", 0.1667, 0.6667, 0.1648], ["Ga", 0.3333, 1.0, 0.1648], ["Ga", 0.1667, 0.1667, 0.1648], ["Ga", 0.3333, 0.5, 0.1648], ["Ga", 0.5, 0.8333, 0.1648], ["Ga", 0.5, 0.3333, 0.1648], ["Ga", 0.6667, 0.6667, 0.1648], ["Ga", 0.8333, 1.0, 0.1648], ["Ga", 0.6667, 0.1667, 0.1648], ["Ga", 0.8333, 0.5, 0.1648], ["Ga", 0.0, 0.8333, 0.1648], ["Ga", 1.0, 0.3333, 0.1648], ["N", 0.0, 0.5, 0.1784], ["N", 0.1667, 0.8333, 0.1784], ["N", 0.0, 0.0, 0.1784], ["N", 0.1667, 0.3333, 0.1784], ["N", 0.3333, 0.6667, 0.1784], ["N", 0.3333, 0.1667, 0.1784], ["N", 0.5, 0.5, 0.1784], ["N", 0.6667, 0.8333, 0.1784], ["N", 0.5, 0.0, 0.1784], ["N", 0.6667, 0.3333, 0.1784], ["N", 0.8333, 0.6667, 0.1784], ["N", 0.8333, 0.1667, 0.1784], ["Ga", 0.0, 0.5, 0.2198], ["Ga", 0.1667, 0.8333, 0.2198], ["Ga", 0.0, 0.0, 0.2198], ["Ga", 0.1667, 0.3333, 0.2198], ["Ga", 0.3333, 0.6667, 0.2198], ["Ga", 0.3333, 0.1667, 0.2198], ["Ga", 0.5, 0.5, 0.2198], ["Ga", 0.6667, 0.8333, 0.2198], ["Ga", 0.5, 0.0, 0.2198], ["Ga", 0.6667, 0.3333, 0.2198], ["Ga", 0.8333, 0.6667, 0.2198], ["Ga", 0.8333, 0.1667, 0.2198], ["N", 0.1667, 0.6667, 0.2333], ["N", 0.3333, 1.0, 0.2333], ["N", 0.1667, 0.1667, 0.2333], ["N", 0.3333, 0.5, 0.2333], ["N", 0.5, 0.8333, 0.2333], ["N", 0.5, 0.3333, 0.2333], ["N", 0.6667, 0.6667, 0.2333], ["N", 0.8333, 1.0, 0.2333], ["N", 0.6667, 0.1667, 0.2333], ["N", 0.8333, 0.5, 0.2333], ["N", 0.0, 0.8333, 0.2333], ["N", 1.0, 0.3333, 0.2333], ["H", 0.3333, 1.0, 0.2549], ["H", 0.1667, 0.1667, 0.2549], ["H", 0.3333, 0.5, 0.2549], ["H", 0.5, 0.8333, 0.2549], ["H", 0.6667, 0.6667, 0.2549], ["H", 0.6667, 0.1667, 0.2549], ["H", 0.8333, 0.5, 0.2549], ["H", 0.0, 0.8333, 0.2549], ["H", 1.0, 0.3333, 0.2549], ["O", 0.1064, 0.7968, 0.8758], ["O", 0.5144, 0.139, 0.8468], ["O", 0.2799, 0.9327, 0.9189], ["Si", 0.7316, 0.3527, 0.7773], ["Si", 0.5858, 0.5805, 0.9317], ["Si", 0.6735, 0.2573, 0.8382], ["Si", 0.7206, 0.0198, 0.8399], ["O", 0.0332, 0.53, 0.964], ["O", 0.0905, 0.1986, 0.8293], ["O", 0.5785, 0.4638, 0.7362], ["Si", 0.29, 0.625, 0.8506], ["Si", 0.2803, 0.1896, 0.8865], ["O", 0.8697, 0.1795, 0.7218], ["Sc", 0.9791, 0.038, 0.8068], ["O", 0.5544, 0.5176, 0.6318], ["O", 0.2045, 0.5792, 0.6771], ["O", 0.2098, 0.9466, 0.827], ["Si", 0.5157, 0.0084, 0.6675], ["Si", 0.2209, 0.3399, 0.8399], ["O", 0.3456, 0.4114, 0.7151], ["O", 0.4196, 0.5604, 0.76], ["O", 0.4417, 0.6427, 0.8556], ["O", 0.1806, 0.4517, 0.8544], ["O", 0.6392, 0.4704, 0.9281], ["O", 0.7678, 0.6604, 0.8178], ["Si", 0.2682, 0.2614, 0.7318], ["O", 0.8476, 0.6253, 0.9611], ["O", 0.9776, 0.5127, 0.8648], ["O", 0.5028, 0.5657, 0.9023], ["O", 0.6122, 0.6921, 0.719], ["O", 0.9501, 0.9714, 0.6325], ["O", 0.3095, 0.6796, 0.9624], ["Si", 0.7731, 0.7639, 0.7316], ["O", 0.4342, 0.9998, 0.7334], ["Sc", 0.0643, 0.4687, 0.8938], ["Si", 0.9649, 0.1283, 0.6449], ["O", 0.4602, 0.0181, 0.9629], ["O", 0.8631, 0.4874, 0.9127], ["O", 0.7573, 0.7317, 0.7655], ["O", 0.9483, 0.0958, 0.6784], ["O", 0.5512, 0.4822, 0.7917], ["O", 0.4124, 0.059, 0.6826], ["Si", 0.8397, 0.5002, 0.8783], ["Si", 0.7844, 0.1242, 0.8981], ["O", 0.1731, 0.8731, 0.7129], ["Si", 0.0407, 0.5179, 0.668], ["O", 0.284, 0.1085, 0.9611], ["O", 0.1063, 0.1668, 0.7232], ["O", 0.7106, 0.7467, 0.9323], ["Si", 0.489, 0.0933, 0.8806], ["Si", 0.1663, 0.6701, 0.9529], ["Sc", 0.3802, 0.9143, 0.8261], ["O", 0.9401, 0.12, 0.7705], ["O", 0.4411, 0.8446, 0.6772], ["O", 0.6142, 0.7824, 0.627], ["O", 0.5365, 0.3732, 0.6776], ["O", 0.781, 0.0307, 0.9252], ["O", 0.3102, 0.3131, 0.8642], ["O", 0.8508, 0.3109, 0.7701], ["O", 0.4571, 0.623, 0.6682], ["Si", 0.5942, 0.6672, 0.6495], ["Si", 0.3934, 0.4398, 0.7834], ["O", 0.7331, 0.3462, 0.9617], ["O", 0.1428, 0.6752, 0.9197], ["Si", 0.6675, 0.869, 0.9315], ["O", 0.5923, 0.2388, 0.7586], ["O", 0.7496, 0.3323, 0.712], ["O", 0.0234, 0.0344, 0.9599], ["Si", 0.235, 0.804, 0.8939], ["O", 0.8345, 0.1324, 0.6314], ["Si", 0.8048, 0.7299, 0.849], ["O", 0.894, 0.7087, 0.6278], ["Si", 0.5292, 0.0653, 0.7617], ["Si", 0.1688, 0.1637, 0.9485], ["Si", 0.3265, 0.0114, 0.7124], ["O", 0.3775, 0.2414, 0.6312], ["O", 0.4959, 0.5425, 0.9605], ["O", 0.1828, 0.8258, 0.9658], ["O", 0.675, 0.1072, 0.6806], ["O", 0.6217, 0.8748, 0.9638], ["O", 0.7924, 0.0413, 0.8708], ["Si", 0.8324, 0.1629, 0.7598], ["Si", 0.0192, 0.7636, 0.6991], ["O", 0.3748, 0.9281, 0.8751], ["O", 0.85, 0.9307, 0.7236], ["O", 0.2563, 0.6715, 0.8811], ["O", 0.7652, 0.1843, 0.8323], ["O", 0.2994, 0.291, 0.7654], ["O", 0.7445, 0.7406, 0.6658], ["Si", 0.5268, 0.3548, 0.6447], ["O", 0.9216, 0.2751, 0.9011], ["O", 0.9561, 0.8711, 0.8429], ["O", 0.7105, 0.3635, 0.8644], ["O", 0.6763, 0.331, 0.8091], ["O", 0.3338, 0.161, 0.7216], ["O", 0.2122, 0.2031, 0.9162], ["O", 0.6963, 0.763, 0.8646], ["O", 0.1579, 0.0486, 0.8737], ["Si", 0.4887, 0.5395, 0.7309], ["O", 0.7906, 0.5172, 0.7726], ["O", 0.4213, 0.1831, 0.8936], ["O", 0.8862, 0.7214, 0.7196], ["O", 0.5114, 0.0231, 0.634], ["O", 0.1097, 0.2526, 0.633], ["O", 0.6679, 0.0489, 0.7587], ["O", 0.2738, 0.7042, 0.8248], ["Si", 0.3109, 0.9769, 0.9507], ["O", 0.5574, 0.8183, 0.9044], ["Si", 0.8038, 0.246, 0.6956], ["Si", 0.3546, 0.6886, 0.6632], ["Si", 0.5492, 0.7006, 0.8816], ["O", 0.4424, 0.0029, 0.7889], ["O", 0.9438, 0.3533, 0.6782], ["Si", 0.7792, 0.4832, 0.942], ["Si", 0.8964, 0.8168, 0.65], ["O", 0.6558, 0.3459, 0.6311], ["O", 0.0188, 0.519, 0.6345], ["O", 0.3127, 0.4262, 0.8123], ["O", 0.0024, 0.6218, 0.6858], ["O", 0.6318, 0.1233, 0.8964], ["O", 0.3242, 0.7033, 0.6306], ["O", 0.5574, 0.9221, 0.8384], ["Sc", 0.5663, 0.3134, 0.7145], ["Si", 0.7144, 0.5978, 0.7868], ["O", 0.7961, 0.968, 0.8179], ["Si", 0.115, 0.9142, 0.8541], ["Si", 0.9482, 0.0864, 0.7125], ["O", 0.2024, 0.3071, 0.9636], ["O", 0.0149, 0.8609, 0.6736], ["O", 0.8196, 0.6303, 0.8717]]}, "definitions": "The barrier for holes is the channel's valence edge less the insulator's, and that for electrons is the insulator's conduction edge less the channel's. By our own rule, the glass's valence edge passes over one filled level for every 20 anions, which in oxides usually puts it 0.2 to 0.7 eV under the highest, and with nitrogen can put it further. Its conduction edge passes over up to as many empty levels that are spread over fewer than ten atoms.", "run_times": ["r²SCAN and HSE06 on the channel's crystal (4 atoms): 11 s on 16 vCPUs (Intel Xeon).", "melt, quench and vibrations of the glass with PET-MAD, 6 runs (115 atoms): 929 to 3,135 s each on 4 vCPUs (AMD EPYC, Intel Xeon).", "r²SCAN relaxation of the glass in the DFT code, 6 runs (115 atoms): 183 to 496 s each on 16 vCPUs (AMD EPYC, Intel Xeon).", "levels of the glass in the DFT code, once with HSE06 and twice with dielectric-dependent PBE0, 6 runs (115 atoms): 244 to 432 s each on 16 vCPUs (AMD EPYC, Intel Xeon).", "melt and quench of the insulator on the channel with PET-MAD, 10 runs (298 atoms): 1,289 to 6,623 s each on 16 vCPUs (AMD EPYC).", "r²SCAN relaxation of the stack in the DFT code, 10 runs (388 atoms): 256 to 1,274 s each on 16 vCPUs (AMD EPYC, Intel Xeon)."]}